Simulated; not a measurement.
{"formula": "SrPtBi", "space_group": "Pnma", "property": "Bader charges", "method": {"name": "r²SCAN+rVV10, with Bader's analysis of the density", "program": "our DFT code", "known_error": "In our tests on over 100 crystals, our DFT code's and VASP's mean charges of an element differed by 0.01 e in the median, and by about 0.3 e at most, in perchlorates, where our DFT code's match a calculation with all the electrons."}, "notes": ["A Bader charge is not an oxidation state: in a salt it's usually smaller, and in an alloy it also counts how the atoms share the space.", "Our own script averages the atoms' charges, and gives any maximum of the density on a bond between two like atoms of a non-metal or metalloid to those atoms.", "Electrons between the atoms, as in an electride, count as an atom's unless the density has a maximum there.", "The values leave out spin–orbit coupling."], "caution": "The crystal's structure or ground state is in some doubt; see the notes after the results.", "structure": {"cell": {"a": 7.791, "b": 4.792, "c": 8.231}, "sites": [["Sr", "4c", 0.0112, 0.25, 0.1943], ["Pt", "4c", 0.3021, 0.25, 0.9124], ["Bi", "4c", 0.1796, 0.25, 0.5884]], "relaxed_in": "r²SCAN+rVV10", "starting_structure": "a calculated one from the Alexandria database"}, "values": {"mean_charges_e": {"Sr": 1.38, "Pt": -1.28, "Bi": -0.1}, "mean_basin_volumes_Å3": {"Sr": 18.9, "Pt": 29.5, "Bi": 28.4}}, "ground_state": {"method": "r²SCAN+rVV10", "program": "our DFT code", "energy_above_hull_meV_per_atom": 0, "magnetic_order": "none"}, "notes_on_the_results": {"notes": ["The remaining notes are on the crystal's structure and ground state.", "Only estimates put some other structures of this formula higher, so one may still be lower. They rest partly on a stored DFT result in our DFT code's r²SCAN, shifted by a fit to the scale of our DFT code's r²SCAN+rVV10, and partly on a structure that a learned potential relaxed, and DFT didn't."]}, "run_times": {"this_property": ["Our DFT code, r²SCAN+rVV10 single point with Bader charges (12 atoms, 300 k-points): 16 s on 16 vCPUs (AMD EPYC)."]}}